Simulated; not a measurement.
{"formula": "Al2SnS4", "space_group": "Cccm", "property": "band gap under pressure", "method": {"name": "r²SCAN, from cells of slightly less and more volume with the shape and atoms relaxed, at 0 K", "program": "dft", "known_error": "In our tests of r²SCAN on nine mostly stiff crystals without moments, the gap's dE/d ln V was on average 1.0 eV from the measured one and its dE/dP 7 meV per GPa, though a soft crystal's error per GPa can be many times that."}, "notes": ["The slopes leave out spin–orbit coupling, which can change them.", "The remaining notes are on the crystal's structure and ground state.", "The gap in r²SCAN is typically 20 to 30% too narrow, by our tests."], "caution": "Some of these results are doubtful; see the notes after them.", "structure": {"cell": {"a": 5.939, "b": 10.338, "c": 10.358}, "sites": [["Al", "8l", 0.0013, 0.2622, 0], ["Sn", "4a", 0, 0, 0.25], ["S", "8k", 0.25, 0.25, 0.1651], ["S", "8l", 0.2312, 0.9141, 0]], "relaxed_in": "r²SCAN", "starting_structure": "a guess, made by putting other elements into another crystal's structure, and relaxing or resizing it with learned potentials"}, "values": {"gap_slope_with_pressure_meV_per_GPa": -47.7, "gap_slope_with_log_volume_eV": 1.99, "least_direct_gap_slope_with_log_volume_eV": 1.99, "hydrostatic_bulk_modulus_GPa": 41.8}, "ground_state": {"method": "r²SCAN", "program": "dft", "energy_above_hull_meV_per_atom": 38, "band_gap_eV": 2.26, "band_gap_with_spin_orbit_eV": 2.18, "magnetic_order": "none"}, "notes_on_the_results": {"notes": ["With 2% less and more volume (steps of 0.02 in ln V), and the shape and atoms relaxed, the pressure changes by +0.88 and −0.80 GPa, which is a bulk modulus of 41.8 GPa. Each 1% of volume changes a by 0.17%, b by 0.44% and c by 0.39%.", "The r²SCAN gap changes by −41 meV when squeezed and by +39 meV when stretched, so dE/d ln V is 1.99 eV and dE/dP is −47.7 meV per GPa.", "The gap stays direct, so the least direct gap has nearly the same slope.", "A small strain leads to a lower energy, so the structure may be unstable, and these results are for it with its symmetry kept."]}, "run_times": {"this_property": ["r²SCAN relaxation in a fixed cell, 6 runs (14 atoms, 120 k-points): from 8 s (1 step) to 29 s (3 steps) on 16 vCPUs (AMD EPYC), summing to 87 s.", "r²SCAN single point with band energies, 3 runs (14 atoms, 32 k-points, bands at 52 k-points): 6 to 9 s each on 16 vCPUs (AMD EPYC), summing to 23 s.", "Together these used 29 vCPU-minutes."]}}